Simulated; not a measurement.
{"material": "amorphous Y₂O₃", "defect": "Mo in place of Y", "method": "These results are calculated by density functional theory, in the hybrid HSE06 unless a key names another functional. The film is modelled by 6 periodic cells, with no surface, which were chosen from 12 for a low energy and a wide gap. First the learned potential PET-MAD-S 1.6 quenched them from the melt at about 600 K/ps, with springs to keep hot anions from pairing. r²SCAN then aged each by keeping whichever of over 100 local disturbances lowered it, and r²SCAN+rVV10 relaxed it to zero stress. Plain r²SCAN then relaxed its atoms once more. Each site is a random Y atom of a cell. The film only relaxes about the defect, and isn't melted or annealed with it, so an impurity that was there during growth may be bonded otherwise. Our plane-wave PAW DFT code relaxed each charge at fixed volume and spin, first in r²SCAN (500 eV) from distorted starts and from the neighbouring charges' structures, and then in HSE06 (450 eV) from the best of those, at the k-point (¼, ¼, ¼), with Γ too for the band edges. Spin–orbit coupling and zero-point motion are left out. Charged cells have Kumagai and Oba's correction, and vertical levels that of Gake et al., both in our own code, with the film's dielectric constants from perturbation theory in r²SCAN, at Γ in one to three of its cells.", "known_error": "In our tests, mostly on vacancies, H and main-group guests in oxides and nitrides, a site's thermodynamic level in HSE06 moved by 0.05 eV in VASP at the same structures (root mean square), by 0.2 in a cell four times as large, and by 0.2 with 60% more starts, which moved a mean of six sites by 0.1. Most hardly moved, and a few by 1 eV or more. Those starts moved HSE06's vertical levels by 0.4 eV, and formation energies in both HSE06 and r²SCAN by 0.2, apart from two sites in Si₃N₄. Where we compared them, HSE06's gaps of such cells lay from about 1.5 eV under measured ones (SiO₂ and AlN) to about 1 over (Nb₂O₅), so whether a level near an edge is in a real film's gap isn't settled.", "check_against_measurements": "In HSE06, eleven vertical levels in amorphous oxides were 0.9 eV from measured absorption, photoemission and detrapping energies (root mean square), which misses our bar of 0.6, though an absorption also has the attraction that these leave out. The error in a change was 1.2 eV, against 2.1 for predicting none. HSE06's thermodynamic levels in two silicate glasses failed against redox potentials in melts: under 80% of pairs were in order, and changes were worse than predicting none. A melt compensates each charge and these cells don't, and the errors follow the defect's charge, by about 1 eV for each unit.", "definitions": "A level is the Fermi level at which two relaxed charges are equal in energy, whatever barrier lies between them. A vertical level keeps the atoms of its first charge, and has no attraction between electron and hole. Each method's edges are its own highest filled and lowest empty levels of the same cell with nothing added. They can be tail states, and they and the film's own traps can lie on the miscoordinated atoms that a fast quench leaves. U is the level at which a charge gains an electron less that at which it loses one. It is given only at sites where every carrier is on or beside the defect, and the spin on the Mo changes in both steps with no bond between anions made or broken, so its mean needn't be the difference of the mean levels. A carrier counts as spread if under about half of it lies in a sphere of 15 atoms' volume. So small a cell can't hold a shallow, hydrogen-like state. A state with no unpaired electron is spin-restricted. Each method has its own state of each charge, which is the lowest that it found, except that one with a spread carrier has to be 0.7 eV lower to count, and one with a carrier trapped elsewhere 0.5 eV. Charges that weren't tried can be lower, as the film itself can trap further carriers. A bond is any contact within 0.45 Å of the covalent radii's sum that no third atom bridges at over 80°. Formation energies have the Fermi level at the method's own valence edge, and exchange atoms with bcc Mo and hcp Y. They leave out what the glass itself gained, where undoing the defect shows a gain. If the Mo held all the change, its formal valence would be the charge plus 3. An atom's spin or share is that in its Voronoi cell.", "charges_tried": ["+3", "+2", "+1", "0", "−1"], "site": "6 of 6", "place_angstrom": [8.59, 11.41, 6.92], "bonds_of_the_Y_that_was_there_in_r2scan": "O at 2.22, O at 2.22, O at 2.26, O at 2.26, O at 2.32, O at 2.35 Å", "the_host_cells_atoms_by_number_of_bonds_in_r2scan": {"O": {"3": 6, "4": 49, "5": 8}, "Y": {"5": 8, "6": 24, "7": 10}}, "structure_before_relaxing_made_from_the_r2scan_host": {"lattice_angstrom": [[11.605, -0.215, 0.183], [-0.215, 11.305, 0.391], [0.176, 0.379, 11.772]], "positions_angstrom": {"O1": [-0.41, 0.93, 12.12], "O2": [6.47, 3.55, 2.12], "O3": [4.42, 1.13, 8.62], "O4": [11.68, 0.71, 3.46], "O5": [8.88, 2.9, -0.3], "O6": [1.23, 11.81, 10.19], "O7": [3.0, 3.74, 3.3], "O8": [2.15, 9.4, 5.01], "O9": [9.16, 2.16, 5.66], "O10": [8.47, 10.74, 4.76], "O11": [7.64, 7.24, 1.96], "O12": [4.98, 7.55, 0.39], "O13": [8.04, 4.28, 8.83], "O14": [4.86, 3.92, 7.53], "O15": [8.66, 6.51, 5.47], "O16": [3.49, 5.86, 12.77], "O17": [0.85, 2.41, 6.83], "O18": [4.83, 4.09, 11.11], "O19": [11.3, 9.47, 8.98], "O20": [5.01, 6.1, 3.46], "O21": [5.11, 1.3, 1.24], "O22": [7.23, 9.46, 10.69], "O23": [4.6, -0.33, 10.94], "O24": [2.34, 4.78, 6.67], "O25": [6.36, 1.34, 4.34], "O26": [8.98, 1.95, 2.37], "O27": [11.36, -3.45, 5.2], "O28": [9.47, 0.13, 8.79], "O29": [1.27, 5.85, 9.19], "O30": [10.18, 9.02, 3.08], "O31": [7.47, 10.83, 1.96], "O32": [4.38, 6.94, 6.11], "O33": [2.37, 1.24, 0.44], "O34": [9.74, 6.92, 9.36], "O35": [5.02, 9.41, 8.68], "O36": [10.98, -0.19, 6.25], "O37": [11.0, 2.53, 9.35], "O38": [3.23, 0.76, 3.18], "O39": [2.44, 7.26, 3.02], "O40": [6.64, 6.77, 8.23], "O41": [6.85, 1.7, 10.5], "O42": [1.17, 6.44, 0.11], "O43": [11.4, 6.46, 3.01], "O44": [8.24, 9.14, 7.31], "O45": [4.02, 2.17, 5.59], "O46": [4.13, 6.34, 9.62], "O47": [10.5, 8.8, 11.59], "O48": [11.62, 3.65, 3.72], "O49": [10.12, 5.8, 12.34], "O50": [1.66, 9.56, 1.69], "O51": [8.98, 4.79, 3.36], "O52": [2.45, 3.23, 9.67], "O53": [2.2, -0.04, 7.03], "O54": [4.93, 9.97, 5.59], "O55": [4.92, 9.47, 2.63], "O56": [7.24, 1.13, 7.72], "O57": [1.97, 8.42, 8.15], "O58": [10.48, 4.89, 6.88], "O59": [6.31, 4.12, 5.04], "O60": [6.84, 8.33, 4.67], "O61": [0.95, 3.95, 12.55], "O62": [1.82, 8.77, -0.97], "O63": [6.85, 6.02, 11.0], "Y64": [6.01, 2.39, 6.48], "Y65": [12.11, 10.28, 11.99], "Y66": [0.63, 9.45, 6.77], "Y67": [9.24, 9.2, 9.6], "Y68": [9.89, -0.1, 2.38], "Y69": [11.25, 1.9, 5.21], "Y70": [2.97, 6.59, 7.81], "Y71": [7.95, 2.93, 3.99], "Y72": [4.27, 2.02, 10.8], "Y73": [4.12, 8.07, 4.18], "Y74": [10.21, 3.65, 1.7], "Y75": [6.04, 11.23, 9.72], "Y76": [6.54, 8.94, 1.12], "Y77": [1.57, 5.32, 2.31], "Y78": [12.02, 4.1, 8.07], "Y79": [7.13, 6.16, 3.88], "Y80": [2.92, 10.37, 9.27], "Y81": [4.12, 4.8, 5.22], "Y82": [8.73, 6.05, 7.61], "Y83": [3.48, 10.9, 1.71], "Y84": [4.79, 2.4, 3.14], "Y85": [0.05, 0.7, 8.11], "Y86": [0.46, 7.74, 9.99], "Y87": [3.21, 11.25, 5.59], "Y88": [0.73, 8.62, 3.51], "Y89": [3.0, 2.51, 7.56], "Y90": [2.8, 7.74, 0.74], "Y91": [7.24, 1.73, 0.84], "Y92": [6.44, 10.56, 4.01], "Y93": [8.85, 5.36, 10.76], "Y94": [1.61, 2.08, 2.36], "Y95": [0.57, 1.98, -0.86], "Y96": [9.12, 8.68, 5.16], "Y97": [5.59, 5.66, 12.82], "Y98": [9.82, 7.26, 1.63], "Y99": [5.84, 4.81, 9.26], "Y100": [2.65, 5.15, 10.88], "Y101": [10.55, 5.49, 4.78], "Y102": [6.04, 8.44, 6.84], "Y103": [8.75, 2.23, 9.43], "Y104": [5.78, 7.83, 10.08], "Mo105": [8.59, 11.41, 6.92]}}, "gap_in_hse06_ev": 5.1, "gap_in_r2scan_ev": 4.08, "levels": [{"charges": "+3/+2", "above_valence_edge_in_hse06_ev": 1.71, "below_conduction_edge_in_hse06_ev": 3.4, "above_valence_edge_in_r2scan_ev": 1.12}, {"charges": "+2/+1", "above_valence_edge_in_hse06_ev": 2.5, "below_conduction_edge_in_hse06_ev": 2.6, "above_valence_edge_in_r2scan_ev": 1.82}, {"charges": "+1/0", "above_valence_edge_in_hse06_ev": 3.06, "below_conduction_edge_in_hse06_ev": 2.04, "above_valence_edge_in_r2scan_ev": 2.33}, {"charges": "0/−1", "above_valence_edge_in_hse06_ev": 4.31, "below_conduction_edge_in_hse06_ev": 0.79, "above_valence_edge_in_r2scan_ev": 3.38}], "vertical_levels": [{"from_charge": "+3", "to_charge": "+2", "above_valence_edge_in_hse06_ev": 2.86, "below_conduction_edge_in_hse06_ev": 2.24}, {"from_charge": "+2", "to_charge": "+3", "above_valence_edge_in_hse06_ev": 0.63, "below_conduction_edge_in_hse06_ev": 4.47}, {"from_charge": "+2", "to_charge": "+1", "above_valence_edge_in_hse06_ev": 3.66, "below_conduction_edge_in_hse06_ev": 1.44}, {"from_charge": "+1", "to_charge": "+2", "above_valence_edge_in_hse06_ev": 1.36, "below_conduction_edge_in_hse06_ev": 3.74}, {"from_charge": "+1", "to_charge": "0", "above_valence_edge_in_hse06_ev": 4.26, "below_conduction_edge_in_hse06_ev": 0.85}, {"from_charge": "0", "to_charge": "+1", "above_valence_edge_in_hse06_ev": 1.87, "below_conduction_edge_in_hse06_ev": 3.23}, {"from_charge": "−1", "to_charge": "0", "above_valence_edge_in_hse06_ev": 3.11, "below_conduction_edge_in_hse06_ev": 2.0}], "u_by_charge_in_hse06_ev": {"+2": 0.8, "+1": 0.56, "0": 1.25}, "states_in_hse06": [{"charge": "+3", "unpaired_electrons": 0, "lowest_of_the_charges_tried_at_fermi_levels": "below 1.71 eV", "formation_energy_in_r2scan_ev": -0.03, "correction_included_in_hse06_ev": 0.87, "bonds_of_the_added_Mo": "O at 1.86, O at 1.87, O at 1.91, O at 1.92, O at 1.96, O at 2.02 Å", "unpaired_electrons_tried_in_either_method": [0], "starts": {"HSE06": 1, "r²SCAN": 6}, "largest_force_ev_per_angstrom": 0.037, "relaxed_positions_of_atoms_that_moved_over_0.15_angstrom": {"O4": [11.58, 0.82, 3.64], "O9": [8.86, 1.88, 5.86], "O10": [8.39, 10.86, 5.09], "O28": [9.37, 0.27, 8.48], "O36": [10.66, -0.03, 6.29], "O41": [7.0, 1.61, 10.43], "O44": [8.32, 9.49, 7.27], "O56": [7.14, 0.5, 7.25], "O58": [10.45, 4.63, 6.75], "Y64": [6.0, 2.26, 6.4], "Y69": [11.1, 2.12, 5.26], "Y71": [7.81, 3.0, 3.9], "Y103": [8.89, 2.33, 9.56]}}, {"charge": "+2", "unpaired_electrons": 1, "carriers": "on or beside the defect", "lowest_of_the_charges_tried_at_fermi_levels": "above 1.71 eV and below 2.50 eV", "formation_energy_in_r2scan_ev": 1.1, "correction_included_in_hse06_ev": 0.37, "bonds_of_the_added_Mo": "O at 1.86, O at 1.88, O at 1.96, O at 2.05, O at 2.05, O at 2.20 Å", "atoms_with_most_spin": [{"atom": "Mo105", "spin": 0.79}], "unpaired_electrons_tried_in_either_method": [1], "starts": {"HSE06": 1, "r²SCAN": 7}, "largest_force_ev_per_angstrom": 0.02, "relaxed_positions_of_atoms_that_moved_over_0.15_angstrom": {"O4": [11.59, 0.79, 3.63], "O9": [8.9, 1.98, 5.81], "O10": [8.41, 10.85, 5.0], "O14": [4.96, 3.8, 7.54], "O28": [9.37, 0.25, 8.61], "O36": [10.66, -0.1, 6.3], "O44": [8.33, 9.37, 7.31], "O56": [7.15, 0.48, 7.23], "O58": [10.48, 4.73, 6.8], "Y64": [6.01, 2.25, 6.4], "Y69": [11.09, 2.07, 5.27], "Y103": [8.89, 2.32, 9.54]}}, {"charge": "+1", "unpaired_electrons": 2, "carriers": "on or beside the defect", "lowest_of_the_charges_tried_at_fermi_levels": "above 2.50 eV and below 3.06 eV", "formation_energy_in_r2scan_ev": 2.92, "correction_included_in_hse06_ev": 0.09, "bonds_of_the_added_Mo": "O at 1.95, O at 1.99, O at 2.02, O at 2.12, O at 2.16, O at 2.17 Å", "atoms_with_most_spin": [{"atom": "Mo105", "spin": 1.56}], "unpaired_electrons_tried_in_either_method": [0, 2], "starts": {"HSE06": 1, "r²SCAN": 9}, "largest_force_ev_per_angstrom": 0.028, "relaxed_positions_of_atoms_that_moved_over_0.15_angstrom": {"O9": [8.91, 2.04, 5.79], "O10": [8.44, 10.86, 4.98], "O14": [4.98, 3.78, 7.54], "O25": [6.31, 1.35, 4.2], "O28": [9.39, 0.25, 8.59], "O36": [10.8, -0.21, 6.28], "O41": [6.96, 1.65, 10.4], "O56": [7.06, 0.46, 7.24], "Y64": [6.06, 2.24, 6.39], "Y69": [11.08, 1.95, 5.26], "Y103": [8.88, 2.32, 9.51]}}, {"charge": "0", "unpaired_electrons": 3, "carriers": "on or beside the defect", "lowest_of_the_charges_tried_at_fermi_levels": "above 3.06 eV and below 4.31 eV", "formation_energy_in_r2scan_ev": 5.25, "bonds_of_the_added_Mo": "O at 2.07, O at 2.13, O at 2.16, O at 2.16, O at 2.20, O at 2.20 Å", "atoms_with_most_spin": [{"atom": "Mo105", "spin": 2.33}, {"atom": "O56", "spin": 0.11, "from_the_added_atom_angstrom": 2.1, "bonds": "Mo at 2.07, Y at 2.14, Y at 2.20 Å"}, {"atom": "O36", "spin": 0.11, "from_the_added_atom_angstrom": 2.1, "bonds": "Mo at 2.13, Y at 2.30, Y at 2.35, Y at 2.39, Y at 3.01 Å"}], "unpaired_electrons_tried_in_either_method": [1, 3], "starts": {"HSE06": 1, "r²SCAN": 10}, "largest_force_ev_per_angstrom": 0.01, "relaxed_positions_of_atoms_that_moved_over_0.15_angstrom": {"O9": [8.93, 2.07, 5.78], "O14": [4.98, 3.77, 7.55], "O25": [6.32, 1.37, 4.2], "O28": [9.37, 0.23, 8.67], "O56": [6.98, 0.53, 7.32], "Y64": [6.09, 2.24, 6.39], "Y69": [11.08, 1.85, 5.24], "Y96": [9.18, 8.78, 5.26]}}, {"charge": "−1", "unpaired_electrons": 2, "carriers": "on or beside the defect", "lowest_of_the_charges_tried_at_fermi_levels": "above 4.31 eV", "formation_energy_in_r2scan_ev": 8.62, "correction_included_in_hse06_ev": 0.11, "bonds_of_the_added_Mo": "O at 2.13, O at 2.17, O at 2.19, O at 2.25, O at 2.25, O at 2.36 Å", "atoms_with_most_spin": [{"atom": "Mo105", "spin": 1.62}], "other_minima": [{"uncorrected_energy_over_this_in_hse06_ev": 0.32, "unpaired_electrons": 4}], "unpaired_electrons_tried_in_either_method": [0, 2, 4], "starts": {"HSE06": 3, "r²SCAN": 16}, "largest_force_ev_per_angstrom": 0.033, "relaxed_positions_of_atoms_that_moved_over_0.15_angstrom": {"O9": [8.78, 2.16, 5.67], "O10": [8.55, 10.95, 4.85], "O14": [4.97, 3.8, 7.52], "O15": [8.74, 6.66, 5.55], "O25": [6.31, 1.43, 4.16], "O36": [10.84, -0.57, 6.15], "O44": [8.27, 9.23, 7.45], "O51": [8.93, 4.94, 3.37], "O60": [6.96, 8.48, 4.79], "Y64": [6.18, 2.35, 6.35], "Y69": [10.96, 1.83, 5.26], "Y71": [7.87, 3.06, 3.87], "Y79": [7.19, 6.37, 3.96], "Y85": [-0.04, 0.65, 8.0], "Y96": [9.27, 8.92, 5.39], "Mo105": [8.64, 11.52, 7.01]}}]}